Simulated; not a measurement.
{"formula": "RbPbLaBr6", "space_group": "P-31c", "property": "effective masses", "method": {"name": "r²SCAN+rVV10 without spin–orbit coupling or phonons, as the bare bands' conductivity masses, averaged over each edge's carriers at 300 K", "program": "The DFT code and BoltzTraP2 26.3.1"}, "notes": ["A carrier's mass is the harmonic mean over directions.", "The distance to the next band is the least at one k-point, among the states within 0.1 eV of the edge.", "A density-of-states mass gives the effective density of states at 300 K, and can lie under the conductivity mass where a band isn't parabolic.", "Spin–orbit coupling on its heavy atoms can change the masses markedly.", "Values are capped at 50 mₑ. A heavier mass is only rough, and the interpolation's noise can make it far too light.", "Coordinates of k are in the reciprocal axes of the conventional cell.", "The remaining notes are on the crystal's structure and ground state.", "Without spin–orbit coupling, the gap in r²SCAN+rVV10 of a halide of Tl or Pb is typically about 10% too narrow.", "With spin–orbit coupling a gap in r²SCAN+rVV10 is usually too narrow, so it needn't be nearer the real one than the gap without."], "caution": "Some of these results are doubtful; see the notes after them.", "values": {"electron_mass_mₑ": "over 50", "electron_masses_by_direction_mₑ": {"in the ab plane": "over 50", "along c": "over 50"}, "electron_density_of_states_mass_mₑ": 33, "effective_density_of_conduction_states_at_300_K_per_cm3": 4.8e+21, "conduction_bottom_at": "near k = (0.67, −0.33, 0.12)", "distance_to_the_next_conduction_band_eV": 0.0, "hole_mass_mₑ": 11, "hole_masses_by_direction_mₑ": {"in the ab plane": 12, "along c": 10}, "hole_density_of_states_mass_mₑ": 15, "effective_density_of_valence_states_at_300_K_per_cm3": 1.4e+21, "valence_top_at": "near k = (0.27, 0.2, 0)", "distance_to_the_next_valence_band_eV": 0.0}, "structure": {"cell": {"a": 7.771, "c": 13.862}, "sites": [["Rb", "2b", 0, 0, 0], ["Pb", "2c", "1/3", "2/3", 0.25], ["La", "2d", "2/3", "1/3", 0.25], ["Br", "12i", 0.0072, 0.3747, 0.628]], "relaxed_in": "r²SCAN+rVV10", "starting_structure": "a calculated one from the Alexandria database"}, "ground_state": {"method": "r²SCAN+rVV10", "program": "dft", "energy_above_hull_meV_per_atom": 74, "magnetic_order": "none"}, "notes_on_the_results": {"notes": ["The conduction band comes within 0.02 eV of its bottom at a point near k = (0.27, 0.2, 0) too.", "Electrons, whose edge lies at a point near k = (0.67, −0.33, 0.12): 120 mₑ in the ab plane and 1700 along c, with a harmonic mean of 180. Their band comes within 0.02 eV of that edge at a point near k = (0.27, 0.2, 0), where the gap counts as direct. Their density-of-states mass, with all bands and valleys, is 33.2 mₑ. Two bands meet at the edge, to within 5 meV.", "HSE06 puts the conduction bottom near k = (0.63, −0.27, 0.17), so the electrons' masses may differ from these."], "on_the_method": {"known_error": "We have no test on bands as narrow as its electrons' and holes', whose masses depend strongly on the functional, and whose real carriers often hop as small polarons."}}, "run_times": {"this_property": ["r²SCAN+rVV10 single point with band energies, 5 runs (18 atoms, 18 k-points): from 5 s (bands at 12 k-points) to 69 s (bands at 320 k-points) on 16 vCPUs, summing to 3.0 min.", "r²SCAN+rVV10 single point with band energies (18 atoms, 18 k-points, bands at 2 k-points): 14 s on 4 vCPUs (Intel Xeon).", "BoltzTraP2, band interpolation and Boltzmann transport (18 atoms, 17 bands, 159 irreducible k-points): 5 s on 4 vCPUs (AMD EPYC).", "Together these used 50 vCPU-minutes."]}}